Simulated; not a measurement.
{"material": "amorphous SiO₂/largely crystalline HfO₂ with an oxide layer of 75% B and 25% Sn", "family": "dipole layers between amorphous silica and largely crystalline hafnia", "design": {"dopant": "Sn", "codopant": "B", "share": 75}, "added_cations_1e14_per_cm2": {"B": 5.44, "Sn": 1.81}, "method": "Learned potentials made this structure. NEP89 quenched the two films, and PET-MAD relaxed them, and then, with every mass set to 25 u, melted the middle of the stack at 5000 K, held it at 3200 K for 4.5 ps, cooled it to 1400 K in 9 ps and then to 100 K, and relaxed it. r²SCAN at 500 eV (PAW, Γ point, dipole correction) then relaxed it for up to 12 steps, towards 0.12 eV/Å. Atoms tagged 0 stayed where the potentials put them, and those tagged 2 moved as one body. The undoped stacks' and crystalline oxides' values were calculated beforehand in the DFT code, with the same PAW files. A threshold shift is the vacuum step of a blank, which is the same stack with a layer of HfO₂, less this stack's.", "check_against_measurements": "This method missed its check: for six elements, differences between mean shifts were 0.32 V off, where 0.25 was allowed and predicting no change gives 0.44. That supports a large change's direction, and not its size. The other quantities are unchecked. No measured shift was compared for B. No measured shift was compared for Sn.", "limits": "There is no silicon channel, gate metal or fixed charge, and the layer was put at the interface by hand. The potentials have no explicit long-range electrostatics. PET-MAD's energies favour large dipoles more than r²SCAN's do, so it probably exaggerates differences between layers. The slab's free faces can set its gap. The melt's height is fixed by an assumed volume for each oxide, which the added thickness mostly repeats.", "note": "This is one small glass. Its step scatters from glass to glass by 0.6 to 1.2 V, depending on the layer, so only the mean of many is a prediction. A state's shares are as the DFT code divides it among the atoms, and another division would give other shares.", "zero_of_the_shifts": "The blank only adds HfO₂ to HfO₂, which should shift nothing, yet its vacuum step lies 0.26 ± 0.05 V from that of the stack with no layer, for an unknown cause. So the zero of these shifts is unsure by about that much, and those from the blank were mostly more negative than the measured ones. This layer's mean shift is negative from the blank and positive from the stack with no layer, so the calculation doesn't show which way it moves a threshold.", "threshold_shift_of_all_cells_V": {"mean": -0.013, "standard_error": 0.08, "cells": 111, "mean_from_the_stack_with_no_layer": 0.24}, "r2SCAN": {"vacuum_step_hafnia_less_silica_eV": -0.994, "slab_gap_eV": 3.031, "highest_filled_state_shares": {"O": 0.96, "Si": 0.0, "Hf": 0.04, "B": 0.0, "Sn": 0.0}, "lowest_empty_state_shares": {"O": 0.54, "Si": 0.04, "Hf": 0.09, "B": 0.01, "Sn": 0.32}, "threshold_shift_V": -0.345, "largest_force_left_eV_per_angstrom": 0.118, "dopants": {"B": {"effective_coordination_number": 2.95, "oxygen_bond_angstrom": 1.37, "share_of_its_oxygens_on_Si": 0.44, "share_of_its_oxygens_on_Hf": 0.44}, "Sn": {"effective_coordination_number": 4.82, "oxygen_bond_angstrom": 2.031, "share_of_its_oxygens_on_Si": 0.3, "share_of_its_oxygens_on_Hf": 0.5}}, "Si_O_Si_bridges": 42, "oxygens_on_one_Si": 12, "O_O_bonds": 0}, "structure_from_the_learned_potentials": {"cell_angstrom": [10.5, 10.5, 29.0], "elements": "O Si O O O O Si O O O Si O O O Si O O Si O Si O Si O O O Si O Si Si O Si Si O O O O Si O O O O O Si O O O O O Si Si Si Si O O O O O O O O Si O O Si Si Si O O Si O Si O Hf O O O Hf Hf Hf O O O Hf Hf O O O Hf Hf O O Hf O O O O Hf O O Hf Hf Hf O O O O O O Hf O Hf O O O O O Hf O Hf Hf O Hf O Hf O O O O O O Hf O Hf O O O O O Hf Hf O O O O B O O O O O B O O B O B O O O O B O B Sn Sn", "tags": "101011110110010110111010100010111101110000100001001010100100000101101100222222211122122112121111122112221122211121212121212121212211221212111211111111111111111111111", "positions_angstrom": [[6.459, 5.062, 12.897], [9.276, 6.598, 8.822], [1.29, 0.276, 10.501], [2.996, 5.014, 5.105], [7.091, 1.454, 11.274], [8.682, 8.973, 13.01], [0.079, 6.459, 11.778], [9.584, 1.938, 10.821], [1.563, 6.036, 6.836], [8.171, 6.098, 9.948], [0.598, 1.578, 11.24], [9.256, 2.443, 7.39], [2.486, 1.594, 8.829], [8.54, 3.11, 12.963], [8.118, 1.306, 7.278], [8.403, 9.853, 10.442], [4.181, 7.532, 10.773], [5.619, 5.34, 8.376], [3.775, 0.789, 11.092], [2.804, 0.401, 9.856], [3.862, 5.484, 12.368], [3.418, 9.474, 7.359], [4.479, 3.906, 14.34], [8.483, 7.932, 8.304], [2.374, 2.32, 14.021], [4.455, 5.193, 5.808], [5.246, 6.572, 5.446], [1.819, 4.564, 6.172], [3.953, 2.397, 14.455], [4.248, 5.209, 7.466], [4.067, 0.255, 12.602], [1.242, 4.23, 10.082], [1.666, 6.908, 11.877], [9.754, 6.152, 13.196], [0.328, 7.123, 8.768], [6.874, 7.916, 11.469], [8.232, 2.614, 11.447], [0.076, 5.136, 10.818], [0.644, 3.569, 8.677], [4.739, 2.2, 7.522], [10.146, 8.079, 6.394], [4.772, 8.794, 6.783], [8.39, 8.592, 11.466], [6.522, 4.073, 7.857], [7.016, 1.912, 6.245], [3.622, 9.763, 8.962], [6.17, 6.789, 7.904], [5.882, 9.81, 10.089], [5.922, 2.996, 6.766], [5.887, 7.631, 6.53], [7.152, 0.353, 10.065], [8.675, 8.676, 6.878], [0.632, 1.277, 12.829], [8.685, 10.321, 6.927], [1.507, 2.928, 11.005], [0.257, 4.085, 6.069], [2.465, 3.141, 6.694], [1.634, 9.87, 16.839], [2.119, 8.528, 7.212], [7.323, 1.287, 8.693], [10.026, 3.853, 7.523], [3.101, 0.407, 6.626], [5.366, 3.873, 5.506], [5.427, 8.603, 11.137], [0.922, 7.451, 7.275], [4.972, 5.215, 13.504], [5.925, 5.26, 9.965], [9.201, 5.213, 7.923], [3.096, 6.34, 11.237], [2.564, 5.247, 10.088], [3.167, 1.871, 7.374], [7.318, 8.254, 6.04], [9.722, 2.428, 22.365], [8.367, 9.432, 23.826], [3.117, 5.928, 23.836], [8.367, 5.928, 23.827], [9.735, 5.927, 22.359], [7.066, 4.176, 23.465], [9.735, 9.429, 22.357], [9.53, 5.934, 20.286], [7.154, 1.65, 16.198], [4.178, 5.98, 20.294], [1.82, 7.678, 23.466], [7.072, 7.679, 23.457], [3.371, 7.681, 18.435], [8.309, 0.692, 21.875], [5.917, 2.43, 23.894], [7.14, 5.66, 17.032], [9.271, 7.656, 19.294], [3.059, 4.171, 21.885], [7.942, 9.133, 15.794], [1.812, 0.68, 23.473], [8.11, 6.326, 15.205], [7.57, 8.643, 18.598], [3.925, 4.264, 18.0], [10.416, 3.576, 17.979], [2.336, 6.983, 19.992], [0.665, 2.428, 23.895], [5.588, 4.176, 22.081], [7.282, 10.39, 17.127], [5.178, 4.424, 19.45], [4.483, 5.929, 22.363], [0.339, 4.176, 22.082], [5.927, 5.934, 23.885], [0.372, 8.494, 15.466], [9.45, 2.449, 20.194], [3.071, 7.68, 21.881], [5.587, 0.682, 22.081], [4.47, 2.43, 22.372], [7.079, 4.025, 15.64], [4.864, 0.687, 19.357], [0.745, 7.753, 18.774], [5.928, 9.427, 23.887], [3.581, 7.876, 15.724], [5.598, 7.68, 22.069], [9.215, 0.678, 17.842], [7.066, 0.681, 23.464], [6.206, 6.199, 18.822], [4.482, 9.43, 22.365], [9.048, 8.049, 14.663], [3.108, 2.431, 23.854], [2.003, 7.845, 16.895], [8.31, 4.169, 21.877], [9.036, 4.257, 19.305], [0.676, 5.932, 23.89], [1.64, 5.246, 19.542], [3.116, 9.431, 23.837], [4.833, 2.539, 20.196], [0.339, 0.683, 22.082], [3.058, 0.692, 21.886], [5.457, 8.082, 18.662], [4.722, 9.356, 20.168], [1.814, 4.176, 23.472], [8.359, 2.43, 23.845], [6.867, 0.883, 19.101], [0.349, 7.679, 22.072], [5.671, 7.183, 16.657], [8.322, 7.681, 21.872], [8.683, 0.674, 19.812], [1.908, 4.407, 17.799], [9.625, 9.466, 20.234], [0.675, 9.426, 23.888], [5.055, 6.451, 14.531], [8.837, 6.092, 17.899], [3.121, 1.753, 16.987], [9.7, 7.664, 11.092], [1.606, 5.891, 16.641], [4.809, 1.412, 13.477], [5.405, 9.878, 17.653], [2.612, 0.048, 13.333], [4.734, 7.196, 15.618], [7.199, 4.005, 18.536], [0.046, 0.404, 15.394], [1.839, 1.197, 13.441], [9.105, 2.971, 15.664], [7.304, 5.074, 10.185], [4.038, 1.84, 15.984], [4.893, 9.375, 12.486], [1.878, 2.442, 16.838], [3.39, 1.202, 18.174], [0.691, 9.827, 15.884], [7.787, 3.875, 10.567], [7.749, 2.804, 15.865], [10.397, 1.893, 16.721], [8.165, 4.81, 13.862]]}, "structure_after_r2SCAN": {"cell_angstrom": [10.5, 10.5, 29.0], "elements": "O Si O O O O Si O O O Si O O O Si O O Si O Si O Si O O O Si O Si Si O Si Si O O O O Si O O O O O Si O O O O O Si Si Si Si O O O O O O O O Si O O Si Si Si O O Si O Si O Hf O O O Hf Hf Hf O O O Hf Hf O O O Hf Hf O O Hf O O O O Hf O O Hf Hf Hf O O O O O O Hf O Hf O O O O O Hf O Hf Hf O Hf O Hf O O O O O O Hf O Hf O O O O O Hf Hf O O O O B O O O O O B O O B O B O O O O B O B Sn Sn", "tags": "101011110110010110111010100010111101110000100001001010100100000101101100222222211122122112121111122112221122211121212121212121212211221212111211111111111111111111111", "positions_angstrom": [[6.594, 5.163, 12.885], [9.276, 6.598, 8.822], [1.29, 0.273, 10.505], [2.996, 5.014, 5.105], [7.134, 1.458, 11.292], [8.832, 8.976, 13.012], [0.178, 6.488, 11.724], [9.622, 1.951, 10.847], [1.563, 6.036, 6.836], [8.188, 6.095, 9.956], [0.634, 1.585, 11.262], [9.256, 2.443, 7.39], [2.486, 1.594, 8.829], [8.586, 3.162, 12.964], [8.118, 1.306, 7.278], [8.456, 9.876, 10.45], [4.28, 7.487, 10.699], [5.619, 5.34, 8.376], [3.773, 0.754, 11.097], [2.8, 0.396, 9.856], [3.975, 5.601, 12.454], [3.418, 9.474, 7.359], [4.65, 3.805, 14.207], [8.483, 7.932, 8.304], [2.501, 2.24, 14.089], [4.455, 5.193, 5.808], [5.246, 6.572, 5.446], [1.819, 4.564, 6.172], [4.108, 2.317, 14.429], [4.248, 5.209, 7.466], [4.073, 0.168, 12.586], [1.291, 4.22, 10.074], [1.759, 6.934, 11.823], [9.91, 6.178, 13.163], [0.328, 7.123, 8.768], [6.959, 7.944, 11.489], [8.267, 2.63, 11.463], [0.142, 5.156, 10.785], [0.644, 3.569, 8.677], [4.739, 2.2, 7.522], [10.146, 8.079, 6.394], [4.772, 8.794, 6.783], [8.474, 8.615, 11.476], [6.522, 4.073, 7.857], [7.016, 1.912, 6.245], [3.622, 9.763, 8.962], [6.17, 6.789, 7.904], [5.929, 9.808, 10.088], [5.922, 2.996, 6.766], [5.887, 7.631, 6.53], [7.192, 0.363, 10.078], [8.675, 8.676, 6.878], [0.705, 1.313, 12.849], [8.685, 10.321, 6.927], [1.55, 2.922, 11.0], [0.257, 4.085, 6.069], [2.465, 3.141, 6.694], [2.017, 9.936, 16.821], [2.119, 8.528, 7.212], [7.323, 1.287, 8.693], [10.026, 3.853, 7.523], [3.101, 0.407, 6.626], [5.366, 3.873, 5.506], [5.497, 8.571, 11.109], [0.922, 7.451, 7.275], [5.111, 5.205, 13.534], [5.935, 5.248, 9.962], [9.201, 5.213, 7.923], [3.196, 6.328, 11.241], [2.656, 5.193, 10.129], [3.167, 1.871, 7.374], [7.318, 8.254, 6.04], [10.218, 2.525, 22.373], [8.863, 9.528, 23.834], [3.612, 6.024, 23.843], [8.862, 6.024, 23.835], [10.23, 6.023, 22.366], [7.561, 4.272, 23.472], [10.23, 9.526, 22.365], [9.996, 6.024, 20.286], [7.559, 1.716, 16.229], [4.643, 6.091, 20.294], [2.316, 7.774, 23.473], [7.567, 7.775, 23.465], [3.786, 7.79, 18.459], [8.804, 0.788, 21.883], [6.413, 2.526, 23.901], [7.553, 5.73, 17.064], [9.703, 7.746, 19.322], [3.554, 4.267, 21.892], [8.356, 9.19, 15.832], [2.308, 0.776, 23.48], [8.381, 6.417, 15.198], [8.001, 8.716, 18.613], [4.373, 4.34, 18.025], [10.822, 3.686, 17.957], [2.786, 7.067, 20.017], [1.16, 2.525, 23.903], [6.083, 4.272, 22.088], [7.713, 10.464, 17.16], [5.627, 4.499, 19.468], [4.978, 6.025, 22.371], [0.834, 4.272, 22.09], [6.422, 6.03, 23.893], [0.706, 8.564, 15.471], [9.93, 2.552, 20.199], [3.567, 7.777, 21.889], [6.082, 0.779, 22.089], [4.966, 2.526, 22.38], [7.454, 4.074, 15.628], [5.327, 0.76, 19.39], [1.18, 7.824, 18.793], [6.424, 9.523, 23.895], [3.974, 7.958, 15.758], [6.093, 7.776, 22.077], [9.672, 0.75, 17.846], [7.561, 0.777, 23.472], [6.675, 6.279, 18.863], [4.978, 9.526, 22.373], [9.377, 8.102, 14.651], [3.604, 2.528, 23.861], [2.394, 7.924, 16.932], [8.805, 4.266, 21.884], [9.483, 4.353, 19.317], [1.171, 6.028, 23.897], [2.105, 5.326, 19.548], [3.612, 9.528, 23.845], [5.314, 2.622, 20.208], [0.834, 0.779, 22.09], [3.553, 0.788, 21.894], [5.884, 8.148, 18.696], [5.179, 9.434, 20.199], [2.309, 4.272, 23.479], [8.854, 2.526, 23.852], [7.339, 0.932, 19.149], [0.845, 7.775, 22.08], [6.051, 7.238, 16.701], [8.818, 7.777, 21.879], [9.169, 0.774, 19.825], [2.345, 4.477, 17.816], [10.09, 9.555, 20.244], [1.17, 9.522, 23.896], [5.261, 6.255, 14.742], [9.257, 6.193, 17.89], [3.495, 1.77, 17.03], [9.76, 7.671, 11.054], [2.062, 5.954, 16.654], [4.878, 1.28, 13.446], [5.842, 9.957, 17.7], [2.627, -0.018, 13.331], [5.069, 7.185, 15.709], [7.649, 4.073, 18.539], [0.451, 0.49, 15.374], [1.892, 1.154, 13.496], [9.501, 3.032, 15.648], [7.32, 5.071, 10.193], [4.333, 1.818, 15.961], [4.884, 9.287, 12.448], [2.264, 2.481, 16.932], [3.836, 1.27, 18.219], [1.064, 9.888, 15.872], [7.804, 3.869, 10.563], [8.15, 2.861, 15.857], [10.796, 1.982, 16.701], [8.306, 4.902, 13.835]]}, "run_times": ["melt and quench of 2 cells with the learned potential PET-MAD, 64 runs (165 atoms): 3,891 to 7,274 s each on 4 vCPUs (AMD EPYC).", "r²SCAN relaxation, 127 runs (165 atoms): 132 to 909 s each on 16 vCPUs (AMD EPYC, Intel Xeon).", "HSE06 single point, 4 runs (165 atoms): 714 to 772 s each on 16 vCPUs (Intel Xeon)."]}